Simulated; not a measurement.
{"formula": "Ge2TeSe", "space_group": "Pm", "property": "surface energy and work function", "of": {"face": "(0 1 0)", "termination": "half a plane of GeTe, with GeSe at 2.02 Å beneath it as cut"}, "method": {"name": "r²SCAN+rVV10 on a slab", "program": "dft", "known_error": "In our r²SCAN tests, work functions were 0.2 eV too low on average and up to 0.7 (37 faces of 16 crystals), and five elements' mean surface energies within 21% of measurement; compounds' are untested."}, "notes": ["The surface stress is rough: in our test on one face of a metal, it went from 0.8 to 1.9 N/m with the mesh and the thickness.", "The cut leaves half of one plane on each side, and a face that ends in a whole plane can have very different values.", "The cut breaks 7.9 Ge–Te (2.81 to 3.10 Å) and 4.0 Ge–Se (2.64 Å) bonds per nm², besides 4.0 Ge–Se (3.29 Å) contacts, for the two new faces together.", "The slab is bare and stoichiometric. A learned potential (PET-OMat) chose its cut and starting positions, from which r²SCAN+rVV10 relaxed it. A reconstruction may have been missed, and no other thickness was tried.", "The values leave out spin–orbit coupling."], "caution": "Some of these results are doubtful; see the notes after them.", "structure": {"cell": {"a": 4.276, "b": 4.045, "c": 5.91, "beta": 94.32}, "sites": [["Ge", "1a", 0, 0, 0], ["Ge", "1b", 0.4645, 0.5, 0.4688], ["Te", "1a", 0.9223, 0, 0.5162], ["Se", "1b", 0.3965, 0.5, 0.03]], "relaxed_in": "r²SCAN+rVV10", "starting_structure": "an ordered model of a disordered alloy, made by putting other elements into a structure from the Materials Project or the Crystallography Open Database and relaxing it with the learned potential PET-OMat", "slab": {"atoms": 32, "thickness_A": 16.2, "surface_cell": {"a": 5.91, "b": 8.55, "gamma": 85.7}}}, "values": {"surface_energy_J_per_m2": 0.4, "work_function_eV": null, "tensile_surface_stress_averaged_over_directions_N_per_m": 0.1, "outer_atoms_move_out_from_slab_middle_A": {"Ge": -0.42, "Te": 0.11}}, "ground_state": {"method": "r²SCAN+rVV10", "program": "dft", "energy_above_hull_meV_per_atom": 58, "magnetic_order": "none"}, "notes_on_the_results": {"notes": ["The crystal has next to no gap, but the slab has one of 0.69 eV, and its Fermi level is taken at the middle of that. So its levels are unreliable, and aren't given as values.", "Another cut of this face gives 0.41 J/m².", "The remaining notes are on the crystal's structure and ground state.", "The ground state's bands, in r²SCAN+rVV10, touch or overlap only slightly, and that functional can close a real gap."]}, "run_times": {"this_property": ["The learned potential PET-OMat, first guess at the structure, which DFT may not use (4 atoms): 9 s on 4 vCPUs (AMD EPYC).", "The learned potential PET-OMat, screening and relaxations of candidate slabs, 3 runs (at most 128 atoms): from 35 s (1 face) to 91 s (13 faces) on 16 vCPUs (Intel Xeon), summing to 2.7 min.", "r²SCAN+rVV10 relaxation in a fixed cell, 6 runs (cell with vacuum): from 29 s (12 atoms, 81 k-points, 8 steps) to 1.9 min (32 atoms, 35 k-points, 5 steps) on 16 vCPUs (AMD EPYC), summing to 7.5 min.", "r²SCAN+rVV10 single point, 10 runs: from 16 s (12 atoms, 182 k-points, cell with vacuum) to 95 s (32 atoms, 70 k-points, cell with vacuum) on 16 vCPUs (AMD EPYC), summing to 7.1 min.", "r²SCAN+rVV10 single point with band energies, 2 runs (32 atoms, 70 k-points, bands at 29 k-points, cell with vacuum): 98 s to 2.2 min each on 16 vCPUs (AMD EPYC).", "Together these used 5.6 vCPU-hours.", "These runs were for 6 cuts of its faces together."]}}